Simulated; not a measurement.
{"subject": "cubic BN with Si on 1.56% of the B sites (1.3×10²¹ cm⁻³)", "series": ["Dopants on 1.56% of the B sites of cubic BN (1.3×10²¹ cm⁻³)", "Si on B in cubic BN"], "host": {"name": "cubic BN", "space_group": "F-43m", "conventional_vectors_ang": {"a": [3.61, 0.0, 0.0], "b": [0.0, 3.61, 0.0], "c": [0.0, 0.0, 3.61]}, "about": "Its lattice was relaxed beforehand in our DFT code, with r²SCAN.", "conduction_edge_at": "X", "valence_edge_at": "Γ"}, "cell": {"about": "One neutral dopant in a periodic cell with the undoped lattice, so the dopants form an ordered array, all of them substitutional, with no pairs, clusters or compensating defects. It doesn't show whether so much can be dissolved, or how much of it would be active in a real sample. In particular, one neutral dopant can't form a negative DX centre by taking another's electron.", "formula": "B63N64Si", "nearest_dopants_apart_ang": 10.2, "vectors_ang": [[0.0, 7.219, 7.219], [7.219, 0.0, 7.219], [7.219, 7.219, 0.0]]}, "structure": {"method": "r²SCAN in VASP 6.6.1 (our patched build), on a k-mesh of 3×3×3, through Γ, with our own optimiser. PBEsol first relaxed 6 starts with no symmetry in a cell of 64 atoms: the dopant on its site, with its neighbours moved out or in, with a bond broken in either of two ways, and shaken. r²SCAN then relaxed the lowest few there, each with the symmetry that it nearly had, and the best once more with no symmetry and a bond stretched. The lowest, and up to three others that might be lower at this concentration, were then relaxed in this cell. A form with less symmetry is taken only if it's lower by about 0.03 eV. In r²SCAN, a dopant whose valence differs from the replaced atom's began with a moment, and unless one is given lost it, or was lower without it. A hybrid's own relaxation, which wasn't run, might trap a carrier that this leaves free.", "site": "B site, beside 4 N", "point_group": "-43m", "keeps_the_site's_symmetry": true, "dopant's_move_ang": 0.0, "bonds_ang": ["N 1.681", "N 1.681", "N 1.681", "N 1.681"], "the_replaced_atom's_bonds_ang": ["N 1.563", "N 1.563", "N 1.563", "N 1.563"], "atoms_near_the_dopant_ang": ["Si 0.000 0.000 0.000", "N 0.970 -0.971 -0.971", "N 0.970 0.970 0.971", "N -0.971 -0.971 0.970", "N -0.971 0.971 -0.971", "B 1.839 1.839 -0.003", "B 1.839 -0.003 1.839", "B 0.003 -1.840 1.840", "B 0.003 1.839 -1.840", "B -0.003 1.839 1.839", "B -1.840 0.003 1.840", "B -1.840 1.839 0.003", "B 1.839 0.003 -1.840", "B 1.839 -1.840 0.003", "B -1.840 -1.840 -0.003", "B -1.840 -0.003 -1.840", "B -0.003 -1.840 -1.840", "N 2.712 0.904 -0.904", "N -0.904 -2.712 -0.904", "N 2.712 -0.904 0.904", "N 0.904 -2.712 0.904", "N -0.904 -0.904 -2.712", "N 0.904 0.904 -2.712", "N 0.904 -0.904 2.712", "N 0.904 2.712 -0.904", "N -2.712 -0.904 -0.904", "N -0.904 0.904 2.712", "N -0.904 2.712 0.904", "N -2.712 0.904 0.904", "B 0.000 0.000 3.618", "B 0.000 3.618 0.000", "B -3.618 0.000 0.000", "B 3.618 0.000 0.000", "B 0.000 -3.618 0.000", "B 0.000 0.000 -3.618", "N 2.718 2.718 0.902", "N -2.718 -2.718 0.902", "N 2.718 0.902 2.718", "N -0.902 -2.718 2.718", "N -2.718 0.902 -2.718", "N -0.902 2.718 -2.718", "N 0.902 2.718 2.718", "N -2.718 -0.902 2.718", "N -2.718 2.718 -0.902", "N 0.902 -2.718 -2.718", "N 2.718 -0.902 -2.718", "N 2.718 -2.718 -0.902"]}, "lattice_strain": {"method": "r²SCAN in VASP 6.6.1 (our patched build): the doped cell's stress, less the undoped cell's and corrected for the plane waves' cutoff and the forces left on its atoms, over the host's stiffness. This is the strain that would free the cell, to first order, averaged over the dopant's orientations. It includes the free carriers' own effect. The bands below are at the undoped lattice, and the gap's further change is the undoped host's under this strain, in r²SCAN.", "known_error": "Against measured lattices, for 17 dopants in Si, Ge, diamond, GaAs, GaSb and two oxides, the median error in the strain over the dopants' density was 0.25 Å³, or 9%, with every sign right, which passed our check. In those oxides, Nb's in SrTiO₃ was 1% too large, and Sn's in In₂O₃ 37% too small. It has no layered host.", "mean_linear_strain_percent": 0.325, "linear_strain_over_the_dopants'_density_ang3": 2.45, "gap's_further_change_eV": -0.013}, "bands": {"method": "Each method is a self-consistent run in VASP 6.6.1 (our patched build) on the structure above, with a Gaussian smearing of 0.08 eV and no spin–orbit coupling. Our own script unfolds its orbitals by projecting them on the host's Bloch states. A doped cell's band edge is where most of the weight of the host's edge state has gone, so the dopant's own states may lie in the gap beyond it. Where the dopant splits degenerate states, an edge or valley is the mean of those that fold onto one k-point of the cell. Changes are from the same cell with no dopant, and an edge's own shift is against the mean potential at the cores of the host's atoms beyond the dopant's neighbours. A share on an atom is that of the weight within all the atoms' spheres. Carriers count as free where over half of their orbital (or 35%, if that gives a whole number of them) lies on the host's few states nearest the edge, or nearly all on its nearest dozen, and the edge itself holds some. Two filled orbitals that share one such state evenly count as one. The plane waves reach 430 eV, with the PAW files B_GW, N_GW and Si_GW. The undoped host's Fermi surface for that many carriers comes from fine k-meshes of its primitive cell, in the same method, at 0 K, and gives the rigid bands' values. The unfolded band's shift and slope at 2 pairs of k-points then give the values with the dopant, and those with the same carriers in a uniform background in its place. Those points lie away from the array's Bragg planes, on HSE06's surface for the nearest of 0.5, 1, 2 or 3 carriers in the cell. An ordered array also slows an orbital just by mixing in the host's states that it folds nearby, as a random alloy wouldn't. So the slope is divided by that which the same mixture of up to 14 of the nearest would have in the rigid bands. The Fermi level and the edges keep the array's repulsion between those states, except among nearly level ones, whose mean is taken. The optical mass is ne²/ε₀ωp², with ωp unscreened, so a measured plasma edge lies lower by about √ε∞. It has no enhancement by phonons. None of these functionals has the carriers' dynamical screening, which narrows a real doped crystal's gap, and only the hybrid has part of their exchange.", "known_error": "The masses missed our check against measured plasma energies: for 10 pairs of host and dopant, HSE06's median error was 32%, and the meta-GGAs' 19 to 34%. In HSE06, Mo in In₂O₃ got no mass, and counts as a miss. P in Ge was within 1%, Sn in In₂O₃ about 10% too light, C in GaAs 45% too heavy, and Nb in SrTiO₃ 65% too light. Two labs' masses for Al in ZnO themselves differ by a factor of 1.8. The rise of the absorption edge, or of the Fermi level over the valence edge, missed our check: for 10 donors in oxides and GaN, HSE06's was always above the measured one, by a median of 0.24 eV, or 82%, and the meta-GGAs' by 0.23 to 0.29 eV. It had the right order in 39 of the 41 pairs of one lab's samples that differ by over 0.05 eV. The gap's narrowing by carriers missed our check: for Si in β-Ga₂O₃ and Zn in GaAs, HSE06 gave only about 12% of that inferred from measurements, and the meta-GGAs about 5%. In our tests on F in ZnO and Al in Si, a cutoff of 620 eV with finer grids moved the meta-GGAs' change of gap, Fermi level and mass by at most 1%. For Al in 54 atoms of Si, a finer k-mesh moved HSE06's by 3%, 1% and under 1%. The array's shape matters. For 147 dopants in two shapes of cell, scaled to one concentration, r²SCAN's change of gap differed by a median of 0.012 eV (28% of it), and for one in ten by over 0.04 eV, or more than its own size. Between two shapes of cell, for 120 donors and acceptors in r²SCAN, the dopant's effect on the Fermi level differed by a median of 0.006 eV (2% of its depth), and for one in ten by over 0.04 eV (9%). Its effect on the mass differed by under 4% of the mass for nine in ten.", "HSE06, a screened hybrid": {"k_mesh": "2×2×2, through Γ", "spin": "It was run without spin.", "outcome": "Each dopant gives 1 free electron to the host's conduction band, or 1.3×10²¹ cm⁻³.", "undoped_gap_eV": 5.786, "gap_change_eV": -0.179, "conduction_edge": {"shift_eV": -0.227, "weight_kept_percent": 98, "on_the_dopant_percent": 6.2}, "valence_edge": {"shift_eV": -0.048, "weight_kept_percent": 99, "on_the_dopant_percent": 0.2}, "free_electrons": {"with_the_dopant": {"fermi_level_above_the_conduction_edge_eV": 0.494, "fermi_level_above_the_valence_edge_eV": 6.101, "optical_mass_in_electron_masses": 0.403, "unscreened_plasma_energy_eV": 2.13}, "undoped_in_a_uniform_background": {"gap_change_eV": -0.063, "fermi_level_above_the_conduction_edge_eV": 0.505, "optical_mass_in_electron_masses": 0.4, "unscreened_plasma_energy_eV": 2.14}, "undoped_with_rigid_bands": {"fermi_level_above_the_conduction_edge_eV": 0.494, "optical_mass_in_electron_masses": 0.407, "unscreened_plasma_energy_eV": 2.12, "states_at_the_fermi_level_per_eV_cm3": 4.2e+21}}, "band_at_the_fermi_surface": {"slope_over_the_undoped_band's": 1.01, "at_each_pair_of_k_points": [1.02, 1.0], "with_only_the_seven_nearest_put_down_to_the_array": 1.0, "with_the_array's_own_slowing": 0.98, "weight_kept_percent": 95, "on_the_dopant_percent": 6.9, "mostly_in_its_shell": "d", "on_the_replaced_atom_when_undoped_percent": 0.9}}, "r²SCAN, a meta-GGA": {"k_mesh": "6×6×6, through Γ", "spin": "It was run without spin.", "outcome": "Each dopant gives 1 free electron to the host's conduction band, or 1.3×10²¹ cm⁻³.", "undoped_gap_eV": 4.991, "gap_change_eV": -0.123, "conduction_edge": {"shift_eV": -0.171, "weight_kept_percent": 98, "on_the_dopant_percent": 6.0}, "valence_edge": {"shift_eV": -0.048, "weight_kept_percent": 99, "on_the_dopant_percent": 0.2}, "free_electrons": {"with_the_dopant": {"fermi_level_above_the_conduction_edge_eV": 0.471, "fermi_level_above_the_valence_edge_eV": 5.339, "optical_mass_in_electron_masses": 0.42, "unscreened_plasma_energy_eV": 2.09}, "undoped_in_a_uniform_background": {"gap_change_eV": -0.011, "fermi_level_above_the_conduction_edge_eV": 0.481, "optical_mass_in_electron_masses": 0.416, "unscreened_plasma_energy_eV": 2.1}, "undoped_with_rigid_bands": {"fermi_level_above_the_conduction_edge_eV": 0.48, "optical_mass_in_electron_masses": 0.417, "unscreened_plasma_energy_eV": 2.1, "states_at_the_fermi_level_per_eV_cm3": 4.4e+21}, "rigid_bands'_change_with_spin_orbit_coupling": {"fermi_level's_depth_eV": 0.0, "optical_mass_percent": 0}}, "band_at_the_fermi_surface": {"slope_over_the_undoped_band's": 0.99, "at_each_pair_of_k_points": [1.0, 0.99], "with_only_the_seven_nearest_put_down_to_the_array": 0.98, "with_the_array's_own_slowing": 0.97, "weight_kept_percent": 96, "on_the_dopant_percent": 6.7, "mostly_in_its_shell": "d", "on_the_replaced_atom_when_undoped_percent": 0.9}}, "TASK, a meta-GGA made for band gaps": {"k_mesh": "6×6×6, through Γ", "spin": "It was run without spin.", "outcome": "Each dopant gives 1 free electron to the host's conduction band, or 1.3×10²¹ cm⁻³.", "undoped_gap_eV": 5.445, "gap_change_eV": -0.143, "conduction_edge": {"shift_eV": -0.191, "weight_kept_percent": 98, "on_the_dopant_percent": 5.7}, "valence_edge": {"shift_eV": -0.048, "weight_kept_percent": 99, "on_the_dopant_percent": 0.2}, "free_electrons": {"with_the_dopant": {"fermi_level_above_the_conduction_edge_eV": 0.501, "fermi_level_above_the_valence_edge_eV": 5.803, "optical_mass_in_electron_masses": 0.398, "unscreened_plasma_energy_eV": 2.15}, "undoped_in_a_uniform_background": {"gap_change_eV": -0.031, "fermi_level_above_the_conduction_edge_eV": 0.51, "optical_mass_in_electron_masses": 0.395, "unscreened_plasma_energy_eV": 2.15}, "undoped_with_rigid_bands": {"fermi_level_above_the_conduction_edge_eV": 0.508, "optical_mass_in_electron_masses": 0.396, "unscreened_plasma_energy_eV": 2.15, "states_at_the_fermi_level_per_eV_cm3": 4.1e+21}}, "band_at_the_fermi_surface": {"slope_over_the_undoped_band's": 1.0, "at_each_pair_of_k_points": [1.0, 0.99], "with_only_the_seven_nearest_put_down_to_the_array": 0.99, "with_the_array's_own_slowing": 0.97, "weight_kept_percent": 96, "on_the_dopant_percent": 6.3, "mostly_in_its_shell": "d", "on_the_replaced_atom_when_undoped_percent": 0.9}}, "LAK, a meta-GGA made for gaps and bonding": {"k_mesh": "6×6×6, through Γ", "spin": "It was run without spin.", "outcome": "Each dopant gives 1 free electron to the host's conduction band, or 1.3×10²¹ cm⁻³.", "undoped_gap_eV": 5.527, "gap_change_eV": -0.145, "conduction_edge": {"shift_eV": -0.192, "weight_kept_percent": 98, "on_the_dopant_percent": 6.3}, "valence_edge": {"shift_eV": -0.047, "weight_kept_percent": 99, "on_the_dopant_percent": 0.2}, "free_electrons": {"with_the_dopant": {"fermi_level_above_the_conduction_edge_eV": 0.457, "fermi_level_above_the_valence_edge_eV": 5.839, "optical_mass_in_electron_masses": 0.428, "unscreened_plasma_energy_eV": 2.07}, "undoped_in_a_uniform_background": {"gap_change_eV": -0.022, "fermi_level_above_the_conduction_edge_eV": 0.468, "optical_mass_in_electron_masses": 0.424, "unscreened_plasma_energy_eV": 2.08}, "undoped_with_rigid_bands": {"fermi_level_above_the_conduction_edge_eV": 0.467, "optical_mass_in_electron_masses": 0.425, "unscreened_plasma_energy_eV": 2.08, "states_at_the_fermi_level_per_eV_cm3": 4.5e+21}}, "band_at_the_fermi_surface": {"slope_over_the_undoped_band's": 0.99, "at_each_pair_of_k_points": [1.0, 0.99], "with_only_the_seven_nearest_put_down_to_the_array": 0.98, "with_the_array's_own_slowing": 0.96, "weight_kept_percent": 95, "on_the_dopant_percent": 7.1, "mostly_in_its_shell": "d", "on_the_replaced_atom_when_undoped_percent": 1.0}}, "agreement": "The methods agree on the number of free carriers. At the undoped lattice the gap narrows in HSE06, r²SCAN, TASK and LAK. Against the rigid bands', the optical mass changes by no more than 8% in HSE06, r²SCAN, TASK and LAK."}, "run_times": ["PBEsol relaxation of a doped cell in VASP, 6 runs (64 atoms): 85 to 215 s each on 8 vCPUs (AMD EPYC, Intel Xeon).", "r²SCAN relaxation of a doped cell in VASP (64 atoms): 268 s on 8 vCPUs (AMD EPYC).", "r²SCAN relaxation of a doped cell in VASP (64 atoms): 914 s on 32 vCPUs (AMD EPYC).", "r²SCAN relaxation of a doped cell in VASP (128 atoms): 583 s on 16 vCPUs (AMD EPYC).", "r²SCAN bands of the doped cell in VASP (128 atoms): 934 s on 32 vCPUs (Intel Xeon).", "r²SCAN stress of the doped cell in VASP (128 atoms): 877 s on 32 vCPUs (AMD EPYC).", "r²SCAN stress of the undoped cell in VASP (128 atoms): 703 s on 32 vCPUs (AMD EPYC).", "r²SCAN bands of the undoped cell in VASP (128 atoms): 679 s on 32 vCPUs (AMD EPYC).", "r²SCAN bands of the undoped cell with carriers in a uniform background in VASP (128 atoms): 748 s on 32 vCPUs (AMD EPYC).", "TASK bands of the doped cell in VASP (128 atoms): 784 s on 32 vCPUs (AMD EPYC).", "TASK bands of the undoped cell in VASP (128 atoms): 832 s on 32 vCPUs (AMD EPYC).", "TASK bands of the undoped cell with carriers in a uniform background in VASP (128 atoms): 602 s on 32 vCPUs (Intel Xeon).", "LAK bands of the doped cell in VASP (128 atoms): 560 s on 32 vCPUs (Intel Xeon).", "LAK bands of the undoped cell in VASP (128 atoms): 751 s on 32 vCPUs (AMD EPYC).", "LAK bands of the undoped cell with carriers in a uniform background in VASP (128 atoms): 1,234 s on 32 vCPUs (AMD EPYC).", "HSE06 bands of the doped cell in VASP (128 atoms): 3,753 s on 32 vCPUs (AMD EPYC).", "HSE06 bands of the undoped cell in VASP (128 atoms): 2,325 s on 32 vCPUs (Intel Xeon).", "HSE06 bands of the undoped cell with carriers in a uniform background in VASP (128 atoms): 2,812 s on 32 vCPUs (Intel Xeon)."]}